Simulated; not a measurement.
{"formula": "BaEuF5", "space_group": "C2/c", "property": "magnetic ordering temperature, exchange couplings and magnons", "method": {"name": "r²SCAN+U (U = 5.4 eV on Eu) linear response, with a classical Monte Carlo", "program": "The DFT code and UppASD 6.0.2", "known_error": "Our tests had too few crystals with such spins to give its error."}, "notes": ["These values belong to the calculated collinear order, which may well not be the real one, and another order would have others.", "The spins are turned slightly, with all the electrons free to relax, and the energy is mapped on E = −Σ J e·e over pairs of unit vectors, so a positive J favours parallel spins.", "The response is on a k-mesh of 108 points, with 152 empty bands and a smearing of 0.05 eV.", "The Curie–Weiss temperature is much rougher than an ordering temperature, and can have the wrong sign where couplings compete.", "With the same couplings, quantum spins S would have mean-field and Curie–Weiss temperatures (S + 1)/S times as large as these classical ones.", "The model leaves out the spins' dipolar energy, which matters where they order at a few kelvin.", "With a U the couplings and magnons may still be too strong. Classical spins order too low, which can hide that in the temperature.", "The remaining notes are on the crystal's structure and ground state.", "r²SCAN puts Eu's filled 4f levels too high, which narrows the gap of a compound of divalent Eu or closes it, and its volume can be 5% too small. It also binds trivalent Eu too weakly, by about 0.6 eV for each Eu atom beyond its usual error, in our test against measurement.", "Beside the open 4f shell of trivalent Ce, Eu or Yb, the gap in r²SCAN usually opens at the 4f levels, and was 4 to 8 times too narrow in our tests on five oxides.", "r²SCAN can choose the wrong magnetic order, or give one to a crystal that really has none."], "caution": "Some of these results are doubtful; see the notes after them.", "structure": {"cell": {"a": 4.465, "b": 16.386, "c": 5.95, "beta": 92.83}, "sites": [["Ba", "4e", 0, 0.1744, 0.25], ["Eu", "4e", 0, 0.4258, 0.25], ["F", "4e", 0, 0.8813, 0.25], ["F", "8f", 0.0128, 0.3139, 0.0086], ["F", "8f", 0.2263, 0.4628, 0.5976]], "relaxed_in": "r²SCAN", "starting_structure": "a calculated one, made by putting other elements into a structure from the Materials Project or the Crystallography Open Database and relaxing it with the learned potential PET-OMat"}, "values": {"neel_temperature_K": null}, "ground_state": {"method": "r²SCAN", "program": "dft", "energy_above_hull_meV_per_atom": 0, "magnetic_order": "antiferromagnetic", "kind_of_order_is_decided_in_this_method": false}, "notes_on_the_results": {"notes": ["None of the figures below is given as a value, since its Eu has the moment of the trivalent ion, whose real orbital moment cancels its spin, so that the real crystal may lack the model's spins on Eu.", "In this calculation it is an insulator. Its spins are Eu 6.00 μB, with what they induce around them.", "The chief couplings in meV, each with the first atom's number of such neighbours and how their spins lie: Eu–Eu −0.02 (2 at 3.84 Å, opposed), −0.05 (2 at 4.47 Å, parallel).", "All of one atom's couplings add up to: Eu −0.06 meV. In such a sum each counts as positive where it favours this order. The model fades them out between 7 and 14 Å, and each sum is of the faded ones, though the chief couplings are given whole. In the model, parallel spins lie 0.03 meV per spin above this order, with the structure held.", "Cooled in UppASD, the model ends in a spiral or canted state, 0.10 meV per spin below this order. In that state the Eu–Eu pairs at 4.47 Å that are parallel in this order have a mean cosine of −1.00, and the Eu–Eu pairs at 6.00 Å that are opposed in this order have a mean cosine of +1.00.", "In a classical Monte Carlo (UppASD) the cooled state orders at 0.23 K, against 0.54 K in mean field. That state isn't the collinear order that was calculated. Couplings from small turns may not hold so far from the calculated order, so they suggest only that turning some spins would lower it. In one direction its order has next to no stiffness, since its layers or chains are hardly coupled or since couplings cancel, and a lone layer or chain of such spins never quite orders. So the Monte Carlo's figure is only an estimate: the temperature at which the order spreads across the finite sample that was simulated, or across one of its layers. Whether and where the real crystal orders would depend on its anisotropy and on quantum fluctuations, which are left out. The Curie–Weiss temperature is −0.48 K for these classical spins.", "In our tests this response put near neighbours' couplings up to about 4 meV too far in favour of the order that it started from. With couplings as weak as these, that can decide whether the order is stable, and raise its temperature and its magnons' energies and speeds.", "The remaining notes are on the crystal's structure and ground state.", "Its Eu has a moment of about 6 μB, which marks it as trivalent, or nearly so. The real trivalent ion has no moment in its ground state, since its orbital moment, which is left out here, cancels its spin. r²SCAN also puts its one empty majority-spin 4f level at or just above the Fermi level, which closes any real gap or makes it far too narrow.", "The magnetic order is undecided, since the lowest states are too close to rank with confidence.", "The gap depends on the order: in r²SCAN and on the same k-points, another state, with a net moment of 6.0 μB per formula unit, has a gap that is 0.07 eV narrower."]}, "run_times": {"this_property": ["r²SCAN+U single point (14 atoms, 72 k-points, spin-polarised, light settings): 32 s on 4 vCPUs (Intel Xeon).", "r²SCAN+U single point with exchange couplings (14 atoms, 108 k-points, spin-polarised): 5.8 min on 16 vCPUs (Intel Xeon).", "UppASD, classical Heisenberg Monte Carlo temperature scan with the model's ground state (2 spins and 102 couplings per cell, supercells of some thousands of spins): 28 s on 16 vCPUs (Intel Xeon).", "Together these used 1.7 vCPU-hours."]}}